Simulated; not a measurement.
{"formula": "ZrNb3Mn8", "space_group": "Cm", "property": "electric field gradients and quadrupole couplings", "method": {"name": "r²SCAN", "program": "dft", "known_error": "In our tests on 74 crystals, none a known magnet or with a U, 83 quadrupole couplings lay typically 10% from the measured ones, but small ones can be far off, and in four salts with nearly degenerate d orbitals Fe's Mössbauer splittings were mostly 1.6 to 3 times too large."}, "notes": ["The gradients are for atoms at rest. Vzz is the tensor's principal value of largest size. A coupling is the size of eQVzz/h, for the isotope's tabulated quadrupole moment Q (Stone, IAEA, INDC(NDS)-0833, 2021). A site's number counts its element's sites in the structure's order.", "The gradients are those of the magnetic state, whose order, uneven filling of the orbitals or slight distortion can give a site a gradient or an asymmetry that the structure's symmetry forbids. Where it makes a site's atoms differ, the largest is given. An NQR line leaves out the hyperfine field of that order, which would split it.", "The remaining notes are on the crystal's structure and ground state.", "r²SCAN can give a metal moments that are too large, or that the real one lacks, and can choose the wrong order.", "r²SCAN's large moments on Mn made several metals' volumes over 5% too large in our tests."], "caution": "Some of these results are doubtful; see the notes after them.", "structure": {"cell": {"a": 8.76, "b": 5.132, "c": 8.561, "beta": 109.02}, "sites": [["Zr", "2a", 0, 0, 0], ["Nb", "2a", 0.1295, 0, 0.38], ["Nb", "2a", 0.5047, 0, 0.4866], ["Nb", "2a", 0.6368, 0, 0.8519], ["Mn", "2a", 0.0714, 0, 0.684], ["Mn", "2a", 0.3196, 0, 0.9311], ["Mn", "2a", 0.5652, 0, 0.1805], ["Mn", "2a", 0.8181, 0, 0.4321], ["Mn", "4b", 0.3097, 0.2494, 0.1845], ["Mn", "4b", 0.324, 0.2486, 0.678]], "relaxed_in": "r²SCAN", "starting_structure": "a calculated one from the Alexandria database"}, "values": {"sites": {"Zr": {"Vzz_1e21_V_per_m2": -2.26, "asymmetry": 0.1, "isotope": "91Zr", "quadrupole_coupling_size_MHz": 9.61, "highest_NQR_line_MHz": 2.88}, "Nb1": {"Vzz_1e21_V_per_m2": -2.3, "asymmetry": 0.1, "Vzz_axis": "at 16° to its shortest bond (to Mn)", "isotope": "93Nb", "quadrupole_coupling_size_MHz": 17.8, "highest_NQR_line_MHz": 2.97}, "Nb2": {"Vzz_1e21_V_per_m2": -2.45, "asymmetry": 0.23, "Vzz_axis": "towards a neighbouring Mn", "isotope": "93Nb", "quadrupole_coupling_size_MHz": 18.9, "highest_NQR_line_MHz": 3.14}, "Nb3": {"Vzz_1e21_V_per_m2": -2.49, "asymmetry": 0.32, "Vzz_axis": "along c", "isotope": "93Nb", "quadrupole_coupling_size_MHz": 19.3, "highest_NQR_line_MHz": 3.19}, "Mn1": {"Vzz_1e21_V_per_m2": -1.25, "asymmetry": 0.91, "isotope": "55Mn", "quadrupole_coupling_size_MHz": 9.98, "highest_NQR_line_MHz": 2.68}, "Mn2": {"Vzz_1e21_V_per_m2": -2.89, "asymmetry": 0.12, "isotope": "55Mn", "quadrupole_coupling_size_MHz": 23.1, "highest_NQR_line_MHz": 6.9}, "Mn3": {"Vzz_1e21_V_per_m2": -1.4, "asymmetry": 0.15, "isotope": "55Mn", "quadrupole_coupling_size_MHz": 11.2, "highest_NQR_line_MHz": 3.35}, "Mn4": {"Vzz_1e21_V_per_m2": 1.37, "asymmetry": 0.74, "isotope": "55Mn", "quadrupole_coupling_size_MHz": 10.9, "highest_NQR_line_MHz": 3.02}, "Mn5": {"Vzz_1e21_V_per_m2": 1.24, "asymmetry": 0.78, "isotope": "55Mn", "quadrupole_coupling_size_MHz": 9.92, "highest_NQR_line_MHz": 2.72}, "Mn6": {"Vzz_1e21_V_per_m2": 1.81, "asymmetry": 0.16, "isotope": "55Mn", "quadrupole_coupling_size_MHz": 14.4, "highest_NQR_line_MHz": 4.31}}}, "ground_state": {"method": "r²SCAN", "program": "dft", "energy_above_hull_meV_per_atom": 28, "magnetic_order": "antiferromagnetic"}, "notes_on_the_results": {"notes": ["By Löwdin's projections, Nb1's d orbitals hold 4.48 electrons, and dxy + dx²−y² − (dxz + dyz)/2 − dz² is −0.08, with z along the axis of Vzz; Nb2's d orbitals hold 4.47 electrons, and dxy + dx²−y² − (dxz + dyz)/2 − dz² is −0.08, with z along the axis of Vzz; Nb3's d orbitals hold 4.50 electrons, and dxy + dx²−y² − (dxz + dyz)/2 − dz² is +0.01, with z along the axis of Vzz. These counts move charge from anions to cations, so they compare only between sites with like neighbours, and to about 0.03 electron. A positive imbalance makes Vzz more positive, but uneven p orbitals, which aren't counted, often outweigh it.", "At Zr, Mn1, Mn2, Mn3, Mn4, Mn5 and Mn6, a coarser mesh of k-points may change the gradient by up to a quarter, or by 0.04 × 10²¹ V/m² where it is small.", "Where the asymmetry is near 1, Vzz's sign and axis say little.", "The remaining notes are on the crystal's structure and ground state.", "The crystal's relaxation began in space group R3m with 12 atoms in the primitive cell, and didn't keep that symmetry."]}, "run_times": {"this_property": ["r²SCAN single point with electric field gradients, 2 runs (24 atoms, spin-polarised): 3.8 min (250 k-points) and 14 min (560 k-points) on 16 vCPUs (Intel Xeon).", "r²SCAN single point (24 atoms, 250 k-points, spin-polarised): 4.3 min on 16 vCPUs (Intel Xeon).", "Together these used 5.8 vCPU-hours."]}}